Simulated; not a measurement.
{"formula": "SrMg2Pt4Ge4", "space_group": "I-42m", "property": "optical response and colour of a metal", "method": {"name": "r²SCAN", "program": "dft", "known_error": "In our tests on 21 metals, its reflectance near 633 nm missed the measured one by 4 percentage points in the median, but by 19 to 28 in copper, TiN and AuAl₂, and in an earlier test by 38 in VN."}, "notes": ["The spectrum is that of independent particles, without local fields or spin–orbit coupling. The free electrons' damping isn't calculated, but taken as 0.1 eV. The transitions between bands are smeared by 0.1 eV, and their lifetimes, which would smooth peaks and dips, are left out.", "A reflectance is a flat surface's at normal incidence, and the colour is that of its mirror reflection in daylight. They and ε are means over polarisations. The film is free-standing and has that mean ε, and the sunlight is AM1.5G. The sphere is far smaller than the wavelength, and a value for a range is a mean over photon energy. The dip is the lowest clear local minimum from 390 to 750 nm, and its place is only rough.", "The lowest plasmon is taken as the first energy at which ε₁ rises through zero with an ε₂ under 2, or under 5 if that zero is sharp. The strongest peak of energy loss can lie far higher. Over 8 eV ε₁ often grazes zero, so the plasmon can be many eV wide, and another zero could have counted. Its energy hasn't been tested against measurement."], "structure": {"cell": {"a": 7.037, "c": 8.696}, "sites": [["Sr", "2a", 0, 0, 0], ["Mg", "4c", 0, 0.5, 0], ["Pt", "8i", 0.1727, 0.1727, 0.4002], ["Ge", "8i", 0.1788, 0.1788, 0.686]], "relaxed_in": "r²SCAN", "starting_structure": "a calculated one, made by putting other elements into a structure from the Materials Project or the Crystallography Open Database and relaxing it with the learned potential PET-OMat"}, "values": {"unscreened_plasma_energy_of_free_electrons_eV": 3.17, "least_unscreened_plasma_energy_over_polarisations_eV": 2.95, "polarisation_of_plasmon_and_onset": "along c", "lowest_plasmon_eV": 15.56, "interband_onset_eV": null, "reflectance_percent": {"450 nm": 42, "550 nm": 49, "633 nm": 49, "650 nm": 49}, "permittivity_at_633_nm": {"ε1": 7.6, "ε2": 19}, "dip_in_reflectance": {"wavelength_nm": 430, "reflectance_percent": 41}, "interband_ε2": {"0.5 eV": 7.9, "0.75 eV": 7.1, "1 eV": 13, "1.25 eV": 16, "1.5 eV": 19, "2 eV": 19, "3 eV": 14, "5 eV": 7.3}, "colour_CIELAB": {"L*": 75, "a*": -1, "b*": 6, "C*": 6}, "sunlight_absorbed_by_an_opaque_piece_percent": 53, "daylight_through_a_10_nm_film_percent": 24, "width_of_hyperbolic_range_eV": 0.0, "absorption_of_a_small_sphere_in_water_um2_per_um3": {"400 to 700 nm": 13, "700 to 1350 nm": 4.1}, "mean_interband_ε2_from_800_to_2500_nm": 13}, "ground_state": {"method": "r²SCAN", "program": "dft", "energy_above_hull_meV_per_atom": 36, "magnetic_order": "none"}, "notes_on_the_results": {"notes": ["The free electrons' plasma energy is 3.17 eV (2.9 across c and 3.6 along c). The plasmon is given for light polarised along c, where the crystal conducts best. That polarisation's ε₁ first rises through zero at 0.65 eV, but with an ε₂ of 9.4 that is too damped to count as a plasmon. The lowest zero that is sharp, or has little loss, is the plasmon at 15.56 eV.", "Up to 8 eV, the mean ε₂ of the transitions between bands has local peaks of 20 at 1.8 eV and 15 at 3.2 eV. For light polarised along c, the ε₂ of the transitions between bands is already over 1 at 0.3 eV, the lowest energy that is looked at, so no onset is given. A clear window, in which it stays under 1 just above the plasmon, is looked for only where the plasmon lies under 5 eV.", "At 633 nm, depending on the polarisation, it reflects 48% across c and 51% along c, a contrast of 4 points by the unrounded values.", "Between 0.5 and 5 eV, a small sphere of it in water absorbs with its most prominent peak at 0.63 eV, where its cross-section for each volume is 7.4 μm² per μm³ and ε is −1.2 + 8.3i for the polarisation that absorbs most. By 5 eV that cross-section has risen further, to 66. The sphere's plasmon needs ε₁ near −3.5 and a small ε₂.", "From 2.27 eV to 2.68 eV, ε₁ is negative for one polarisation and positive for another, and that is the widest of several such stretches. But to count as hyperbolic it has to be larger in size than ε₂ in both, and no such range is 0.05 eV wide. Within that stretch it comes nearest at 2.52 eV, where ε is 4.6 + 12i across c and −1.9 + 17i along c."]}, "run_times": {"this_property": ["r²SCAN single point with independent-particle optics (11 atoms, 7×7×7 k-mesh, 169 bands, k·p interpolation between the k-points): 2.1 min on 4 vCPUs (AMD EPYC)."]}}